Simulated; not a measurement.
{"material": "amorphous Fe₇₆P₂₄", "nominal_atomic_percent": {"Fe": 76.0, "P": 24.0}, "how_its_cells_were_made": "The learned potential PET-OMat-S 1.0 cooled 4 melts of about 100 atoms (starting temperature 1500 to 1600 K) at 17 K/ps, with its pressure corrected to DFT's, to 45% of their starting temperature, and then to 300 K in a few ps. VASP, in r²SCAN at one k-point, with collinear spin from a ferromagnetic start, then relaxed each glass's atoms and volume at 0 K. So fast a quench leaves more disorder than a real glass has, and the composition may really crystallise or unmix.", "cell": "Number 1 of 4. One cell's values scatter about the glass's.", "atoms_in_the_cell": {"Fe": 76, "P": 24}, "structure": {"method": "A learned potential's quench, relaxed in r²SCAN by VASP.", "cubic_cell_side_angstrom": 10.546, "positions_angstrom": {"Fe": [[6.96, 0.2, 3.64], [10.15, 5.13, 3.65], [5.04, 7.62, 5.67], [1.15, 1.39, 4.58], [5.45, 10.18, 9.73], [0.94, 3.09, 8.74], [8.49, 8.23, 7.26], [8.32, 9.36, 9.71], [4.46, 8.0, 8.6], [1.99, 10.35, 6.17], [4.86, 9.95, 1.87], [4.26, 7.84, 3.2], [2.52, 2.23, 2.58], [9.56, 6.64, 5.59], [4.54, 10.41, 7.27], [9.4, 0.63, 4.19], [0.34, 6.06, 7.69], [3.48, 3.31, 9.39], [9.2, 3.9, 8.29], [2.44, 8.47, 1.68], [5.22, 7.78, 0.76], [6.13, 3.38, 0.19], [4.39, 1.58, 0.64], [1.38, 0.25, 8.42], [9.26, 2.94, 4.48], [3.29, 3.32, 4.83], [6.97, 2.58, 4.07], [6.69, 9.56, 5.86], [9.77, 5.37, 1.34], [4.96, 3.74, 2.75], [6.1, 6.01, 3.43], [9.56, 7.12, 9.59], [0.58, 0.12, 2.41], [2.91, 2.08, 7.22], [0.07, 1.96, 6.7], [1.56, 7.87, 8.91], [4.69, 1.33, 3.42], [2.48, 8.06, 4.94], [0.27, 7.66, 3.58], [5.45, 2.06, 8.53], [9.64, 1.08, 8.92], [7.87, 4.92, 4.87], [6.85, 7.09, 9.27], [4.72, 5.57, 9.83], [0.07, 2.82, 2.31], [3.08, 6.41, 7.0], [7.32, 0.94, 0.11], [2.85, 10.12, 3.68], [0.61, 8.19, 6.49], [0.43, 9.42, 0.11], [1.5, 5.72, 5.25], [8.85, 9.57, 2.01], [5.45, 1.8, 5.99], [6.35, 4.37, 8.47], [8.53, 6.81, 3.22], [2.14, 4.55, 2.74], [7.94, 4.18, 2.34], [9.44, 2.99, 0.13], [8.87, 8.86, 4.65], [1.38, 3.96, 0.53], [8.55, 1.7, 2.26], [1.24, 6.59, 0.84], [3.87, 5.94, 1.64], [3.13, 9.64, 10.18], [3.89, 5.68, 4.46], [4.43, 4.15, 6.97], [1.37, 1.45, 0.12], [7.5, 3.17, 6.67], [6.67, 8.4, 3.22], [7.73, 7.21, 1.0], [9.61, 10.35, 6.62], [7.32, 0.58, 7.83], [7.99, 5.03, 10.16], [10.1, 4.35, 6.19], [2.32, 5.46, 9.21], [8.02, 5.78, 7.33]], "P": [[6.34, 1.96, 1.97], [10.25, 9.15, 8.49], [3.2, 7.29, 10.37], [2.74, 0.21, 1.55], [7.66, 2.53, 9.06], [3.41, 1.06, 9.14], [9.94, 7.75, 1.38], [0.59, 9.67, 4.61], [9.72, 0.71, 0.67], [3.4, 1.12, 5.27], [6.21, 5.56, 1.11], [5.39, 6.21, 7.56], [10.49, 5.04, 9.75], [6.44, 9.01, 8.05], [5.63, 4.11, 4.98], [3.55, 3.74, 1.01], [6.87, 9.35, 1.02], [2.23, 6.69, 3.14], [1.0, 3.54, 4.41], [7.27, 7.2, 5.27], [5.01, 9.65, 4.31], [7.81, 1.09, 5.69], [2.87, 8.67, 7.21], [2.08, 4.28, 7.14]]}}, "density": {"method": "The volume that VASP's r²SCAN gave after the learned potential's quench.", "known_error": "Against 31 measured amorphous metals it was 3% high on average, and its root-mean-square error in a change was 9%.", "g_per_cm3": 7.06}}